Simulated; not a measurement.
{"material": "P4/mmm TiAlN₂(001) [rock salt (100)] on I4/mcm Fe₂B(101)", "family": "joints between two conductors", "design": {"substrate": "Fe2B", "film": "TiAlN2", "fit": 1}, "method": "One abrupt interface between two stoichiometric slabs in vacuum, at 0 K, with the film strained to the substrate. Indices are on the axes of each space group's standard setting. Each crystal was relaxed beforehand in r²SCAN+rVV10 in VASP. The learned potential PET-MAD ranked its faces and endings, and with D3 chose the arrangement, and but for magnetic metals and some other magnets set the film's thinning and inner displacements and each slab's far face, which DFT holds as they are. r²SCAN+rVV10 in our DFT code (PAW, 480 eV, dipole correction) relaxed up to 6 Å on each side of the interface, and the same atoms of each slab alone, for up to three pairs of endings. The values are those of the pair with the highest work of separation less the cost of its two cuts, which is the potential's less what the bare slabs gain in DFT.", "check_against_measurements": {"summary": "The works were compared with published values for 30 pairs. The 6 pairs of solid elements, whose values rest on estimated surface energies, were 0.27 J/m² off (root mean square), but the 24 of a metal on a carbide, nitride or boride, mostly measured as liquid drops and then raised by 28% (the median by which the solid metals' calculated surface energies exceed their liquids' measured surface tensions), were 1.3 J/m² too high on average, and their differences hardly beat predicting none (1.15 against 1.26 J/m²). The work functions of 41 faces, nearly all of elements, were 0.31 eV off, and 0.11 eV too low on average. Works between other compounds, and the distance, are unchecked. About a fifth of the library was added after this comparison: most of its magnets, ordered alloys and semimetals, every crystal of over 24 atoms, and those with Pr, Nd or a noble gas.", "properties": {"work of separation": {"bar": "missed, with an error in a change of 1.18 J/m², against a bar of 0.45 and 1.44 for predicting no change", "least_change_taken_as_resolved": "1.45 J/m²"}, "contact potential": {"bar": "missed, with an error in a change of 0.41 eV, against a bar of 0.30 and 0.82 for predicting no change", "least_change_taken_as_resolved": "0.45 eV"}}}, "warnings": ["Under this face, TiAlN₂'s ordered cell has planes with unlike shares of Al and Ti, where a random alloy's are alike. So its bare levels and the values belong to this ordering and ending, and needn't be the alloy's.", "TiAlN₂ is a small ordered cell, which stands for a crystal whose mixed atoms are usually disordered.", "Nothing tests how far the two crystals would react in time, or whether this interface could be grown. Other faces, endings or oxygen contents can give very different values."], "substrate": {"formula": "Fe2B", "space_group": "I4/mcm", "lattice_lengths_A": [5.081, 5.081, 4.226], "face": "(101)", "cells_in_the_ending": 1, "outer_planes_before_relaxing": "FeB, Fe at 0.5 Å, FeB at 1.8 Å, Fe at 2.2 Å", "on_the_relaxed_bare_face": "each element's outermost atom lies at a depth of 0.0 Å for Fe and 0.4 Å for B", "bare_work_function_eV": 4.22}, "film": {"formula": "TiAlN2", "space_group": "P4/mmm", "lattice_lengths_A": [2.923, 2.923, 4.207], "face": "(001)", "cells_in_the_ending": 1, "outer_planes_before_relaxing": "TiN, AlN at 2.1 Å", "on_the_relaxed_bare_face": "each element's outermost atom lies at a depth of 0.0 Å for N, 0.0 Å for Ti and 2.1 Å for Al", "note": "The lattice lengths are the unstrained crystal's, and the bare levels the strained film's.", "bare_work_function_eV": 1.61}, "fit": "8 cells of TiAlN₂(001) on 4 of Fe₂B(101), with [110] along [1-1-1], in 67.2 Å² and 180 atoms; the film is strained by +0.9% and −2.6% in the plane and +1.0% along its normal", "values": {"work_of_separation_J_per_m2": 3.13, "shortest_distance_across_A": 2.01, "contact_potential_eV": -2.61}, "standard_errors": {}, "definitions": {"work_of_separation_J_per_m2": "The energy to part the interface into two relaxed slabs, with the film still strained.", "shortest_distance_across_A": "The shortest distance between an atom of the substrate and one of the film.", "contact_potential_eV": "The film's work function less the substrate's, on the bare faces that join."}, "search": ["the learned potential PET-MAD, with D3's dispersion, relaxed 32 placings of 2 pairs of endings, and has a work of separation of 3.29 J/m² for this one", "Fe₂B ends, before relaxing and in one cell of its face, in FeB, Fe at 0.5 Å, FeB at 1.8 Å, Fe at 2.2 Å", "TiAlN₂ ends, before relaxing and in one cell of its face, in TiN, AlN at 2.1 Å", "TiAlN₂'s indices are on its ordered cell's axes, and its (001) is the (100) face of its parent rock salt", "the potential has no spin, and was given Cr in place of Fe", "in the search, ferromagnetic Fe₂B kept its bulk's structure throughout"], "other_endings": ["in the same DFT with TiAlN₂ ending in AlN, TiN at 2.1 Å, which ranks 1.16 J/m² behind: contact potential −1.72 eV and work of separation 1.98 J/m², with a bare work function of 2.51 eV for TiAlN₂ and N–Fe nearest across (its joined cell's furthest atom, of Al, moved 1.18 Å)"], "bonding": "shortest distance across 2.01 Å (N–Fe, the film's atom first); contacts within 1.17 times their covalent radii and 0.7 Å of both atoms' shortest: N–Fe 6.0 per nm² at 2.01–2.36 Å, Ti–B 6.0 per nm² at 2.30–2.54 Å, Ti–Fe 28.3 per nm² at 2.37–3.20 Å", "structure": {"cell_A": [[4.168, 0.0, 0.0], [0.116, 16.112, 0.0], [0.0, 0.0, 38.4]], "symbols": "Fe B Fe Fe B Fe Fe B Fe Fe B Fe Fe B Fe Fe B Fe Fe B Fe Fe B Fe Fe B Fe Fe B Fe Fe B Fe Fe B Fe Fe B Fe Fe B Fe Fe B Fe Fe B Fe Fe B Fe Fe B Fe Fe B Fe Fe B Fe Fe B Fe Fe B Fe Fe B Fe Fe B Fe Fe B Fe Fe B Fe Fe B Fe Fe B Fe Al N Ti N Al N Ti N Al N Ti N Al N Ti N Al N Ti N Al N Ti N Al N Ti N Al N Ti N Al N Ti N Al N Ti N Al N Ti N Al N Ti N Al N Ti N Al N Ti N Al N Ti N Al N Ti N Al N Ti N Al N Ti N Al N Ti N Al N Ti N Al N Ti N Al N Ti N Al N Ti N Al N Ti N", "substrate_atoms": 84, "positions_from_the_learned_potential_A": [[1.74, 3.48, 7.68], [1.72, 1.32, 7.95], [3.81, 1.86, 8.22], [3.81, 4.0, 9.3], [0.65, 0.5, 9.57], [1.7, 2.38, 9.84], [3.77, 1.83, 10.93], [0.65, 3.71, 11.2], [1.66, 0.21, 11.47], [1.66, 2.35, 12.55], [3.75, 2.88, 12.82], [3.73, 0.73, 13.09], [1.63, 0.18, 14.18], [2.68, 2.06, 14.45], [0.59, 2.59, 14.72], [3.69, 0.7, 15.8], [1.61, 1.24, 16.07], [2.66, 3.11, 16.34], [0.56, 2.56, 17.42], [0.54, 0.41, 17.69], [2.62, 0.94, 17.96], [2.82, 7.5, 7.68], [2.79, 5.35, 7.95], [0.71, 5.88, 8.22], [0.71, 8.03, 9.3], [1.72, 4.53, 9.57], [2.77, 6.41, 9.84], [0.67, 5.86, 10.93], [1.72, 7.73, 11.2], [2.74, 4.24, 11.47], [2.74, 6.38, 12.55], [0.65, 6.91, 12.82], [0.63, 4.76, 13.09], [2.7, 4.21, 14.18], [3.75, 6.09, 14.45], [1.66, 6.62, 14.72], [0.59, 4.73, 15.8], [2.68, 5.26, 16.07], [3.73, 7.14, 16.34], [1.63, 6.59, 17.42], [1.61, 4.44, 17.69], [3.69, 4.97, 17.96], [3.89, 11.53, 7.68], [3.87, 9.38, 7.95], [1.78, 9.91, 8.22], [1.78, 12.05, 9.3], [2.79, 8.56, 9.57], [3.84, 10.43, 9.84], [1.74, 9.88, 10.93], [2.79, 11.76, 11.2], [3.81, 8.27, 11.47], [3.81, 10.41, 12.55], [1.72, 10.94, 12.82], [1.7, 8.79, 13.09], [3.77, 8.24, 14.18], [0.65, 10.11, 14.45], [2.74, 10.65, 14.72], [1.66, 8.76, 15.8], [3.75, 9.29, 16.07], [0.63, 11.17, 16.34], [2.7, 10.62, 17.42], [2.68, 8.47, 17.69], [0.59, 9.0, 17.96], [0.79, 15.56, 7.68], [0.77, 13.41, 7.95], [2.85, 13.94, 8.22], [2.85, 16.08, 9.3], [3.87, 12.59, 9.57], [0.75, 14.46, 9.84], [2.82, 13.91, 10.93], [3.87, 15.79, 11.2], [0.71, 12.29, 11.47], [0.71, 14.43, 12.55], [2.79, 14.97, 12.82], [2.77, 12.82, 13.09], [0.67, 12.27, 14.18], [1.72, 14.14, 14.45], [3.81, 14.67, 14.72], [2.74, 12.79, 15.8], [0.65, 13.32, 16.07], [1.7, 15.2, 16.34], [3.77, 14.65, 17.42], [3.75, 12.5, 17.69], [1.66, 13.03, 17.96], [1.65, 13.08, 30.63], [3.73, 13.07, 30.72], [3.73, 13.07, 28.55], [1.65, 13.07, 28.54], [1.65, 13.07, 26.45], [3.73, 13.07, 26.45], [3.73, 13.09, 24.3], [1.65, 13.08, 24.37], [1.65, 13.1, 22.03], [3.73, 13.09, 22.2], [3.71, 13.06, 19.88], [1.64, 13.07, 20.04], [1.56, 0.99, 30.63], [3.64, 0.99, 30.72], [3.65, 0.99, 28.55], [1.56, 0.99, 28.54], [1.56, 0.99, 26.45], [3.65, 0.99, 26.45], [3.67, 0.96, 24.32], [1.59, 0.97, 24.41], [1.66, 0.97, 22.04], [3.73, 0.96, 22.22], [3.89, 1.05, 19.95], [1.81, 1.06, 20.06], [3.75, 15.09, 30.63], [1.66, 15.09, 30.72], [1.66, 15.09, 28.55], [3.75, 15.09, 28.54], [3.75, 15.09, 26.45], [1.66, 15.09, 26.45], [1.68, 15.08, 24.29], [3.76, 15.08, 24.38], [3.79, 15.08, 22.04], [1.71, 15.09, 22.2], [1.75, 15.12, 19.6], [3.83, 15.06, 20.1], [1.59, 5.02, 30.63], [3.67, 5.02, 30.72], [3.68, 5.02, 28.55], [1.59, 5.02, 28.54], [1.59, 5.02, 26.45], [3.68, 5.02, 26.45], [3.68, 5.01, 24.37], [1.59, 5.01, 24.4], [1.6, 5.01, 22.35], [3.68, 5.0, 22.39], [3.68, 5.06, 20.36], [1.6, 5.04, 20.52], [3.66, 3.01, 30.63], [1.57, 3.0, 30.72], [1.58, 3.0, 28.55], [3.66, 3.0, 28.54], [3.66, 3.0, 26.45], [1.58, 3.0, 26.45], [1.6, 2.96, 24.33], [3.68, 2.98, 24.39], [3.71, 2.95, 22.2], [1.63, 2.95, 22.32], [1.73, 3.16, 19.73], [3.8, 3.05, 20.23], [1.62, 9.05, 30.63], [3.7, 9.05, 30.72], [3.7, 9.05, 28.55], [1.62, 9.05, 28.54], [1.62, 9.05, 26.45], [3.7, 9.05, 26.45], [3.67, 9.07, 24.34], [1.59, 9.07, 24.4], [1.54, 9.05, 22.14], [3.63, 9.07, 22.28], [3.49, 9.01, 20.04], [1.41, 8.99, 20.14], [3.69, 7.04, 30.63], [1.6, 7.03, 30.72], [1.61, 7.03, 28.55], [3.69, 7.03, 28.54], [3.69, 7.03, 26.45], [1.61, 7.03, 26.45], [1.59, 7.06, 24.34], [3.67, 7.04, 24.4], [3.65, 7.08, 22.28], [1.56, 7.08, 22.37], [1.51, 6.95, 19.86], [3.6, 7.03, 20.37], [3.72, 11.06, 30.63], [1.63, 11.06, 30.72], [1.63, 11.06, 28.55], [3.72, 11.06, 28.54], [3.72, 11.06, 26.45], [1.64, 11.06, 26.45], [1.61, 11.08, 24.3], [3.7, 11.08, 24.37], [3.67, 11.08, 22.15], [1.58, 11.07, 22.22], [1.46, 11.02, 19.85], [3.6, 11.04, 20.25]], "relaxed_positions_A": [[1.74, 3.48, 7.68], [1.72, 1.32, 7.95], [3.81, 1.86, 8.22], [3.81, 4.0, 9.3], [0.65, 0.5, 9.57], [1.7, 2.38, 9.84], [3.77, 1.83, 10.93], [0.65, 3.71, 11.2], [1.66, 0.21, 11.47], [1.66, 2.35, 12.55], [3.75, 2.88, 12.82], [3.71, 0.72, 13.08], [1.59, 0.2, 14.21], [2.69, 2.11, 14.37], [0.57, 2.56, 14.71], [3.51, 0.72, 15.77], [1.4, 1.23, 16.15], [2.54, 3.08, 16.33], [0.39, 2.68, 17.47], [0.3, 0.58, 17.54], [2.32, 1.0, 18.0], [2.82, 7.5, 7.68], [2.79, 5.35, 7.95], [0.71, 5.88, 8.22], [0.71, 8.03, 9.3], [1.72, 4.53, 9.57], [2.77, 6.41, 9.84], [0.67, 5.86, 10.93], [1.72, 7.73, 11.2], [2.74, 4.24, 11.47], [2.74, 6.38, 12.55], [0.65, 6.91, 12.82], [0.64, 4.75, 13.06], [2.7, 4.22, 14.15], [3.8, 6.13, 14.37], [1.71, 6.65, 14.7], [0.57, 4.72, 15.68], [2.64, 5.25, 16.01], [3.82, 7.1, 16.3], [1.7, 6.62, 17.33], [1.63, 4.55, 17.52], [3.74, 5.03, 17.77], [3.89, 11.53, 7.68], [3.87, 9.38, 7.95], [1.78, 9.91, 8.22], [1.78, 12.05, 9.3], [2.79, 8.56, 9.57], [3.84, 10.43, 9.84], [1.74, 9.88, 10.93], [2.79, 11.76, 11.2], [3.81, 8.27, 11.47], [3.81, 10.41, 12.55], [1.72, 10.94, 12.82], [1.73, 8.79, 13.08], [3.82, 8.29, 14.18], [0.73, 10.16, 14.45], [2.82, 10.68, 14.76], [1.78, 8.79, 15.78], [3.88, 9.28, 16.15], [0.79, 11.16, 16.44], [2.91, 10.65, 17.58], [2.98, 8.49, 17.57], [0.9, 8.95, 17.97], [0.79, 15.56, 7.68], [0.77, 13.41, 7.95], [2.85, 13.94, 8.22], [2.85, 16.08, 9.3], [3.87, 12.59, 9.57], [0.75, 14.46, 9.84], [2.82, 13.91, 10.93], [3.87, 15.79, 11.2], [0.71, 12.29, 11.47], [0.71, 14.43, 12.55], [2.79, 14.97, 12.82], [2.78, 12.81, 13.1], [0.69, 12.3, 14.23], [1.76, 14.19, 14.43], [3.82, 14.69, 14.77], [2.7, 12.84, 15.83], [0.61, 13.34, 16.2], [1.65, 15.18, 16.46], [3.72, 14.78, 17.72], [3.8, 12.63, 17.56], [1.67, 13.0, 18.06], [1.65, 13.04, 30.66], [3.73, 13.04, 30.75], [3.74, 13.04, 28.57], [1.65, 13.04, 28.57], [1.65, 13.04, 26.48], [3.74, 13.04, 26.48], [3.73, 13.05, 24.3], [1.65, 13.05, 24.37], [1.65, 13.05, 22.04], [3.73, 13.05, 22.19], [3.71, 13.0, 19.83], [1.63, 13.03, 20.07], [1.57, 0.96, 30.66], [3.65, 0.96, 30.75], [3.65, 0.96, 28.57], [1.57, 0.96, 28.57], [1.57, 0.96, 26.48], [3.65, 0.96, 26.48], [3.67, 0.94, 24.33], [1.58, 0.94, 24.42], [1.64, 0.96, 22.01], [3.71, 0.93, 22.21], [3.84, 1.02, 19.81], [1.74, 1.03, 20.03], [3.75, 15.06, 30.66], [1.66, 15.06, 30.75], [1.67, 15.06, 28.57], [3.75, 15.06, 28.57], [3.75, 15.06, 26.48], [1.67, 15.06, 26.48], [1.68, 15.06, 24.3], [3.76, 15.05, 24.38], [3.78, 15.06, 22.02], [1.7, 15.07, 22.17], [1.72, 15.07, 19.66], [3.81, 15.04, 20.06], [1.6, 4.99, 30.66], [3.67, 4.99, 30.75], [3.68, 4.99, 28.57], [1.6, 4.99, 28.57], [1.6, 4.99, 26.48], [3.68, 4.99, 26.48], [3.68, 4.98, 24.37], [1.6, 4.98, 24.4], [1.61, 4.98, 22.27], [3.69, 4.98, 22.35], [3.7, 4.99, 20.21], [1.62, 4.99, 20.4], [3.66, 2.98, 30.66], [1.58, 2.97, 30.75], [1.58, 2.97, 28.57], [3.66, 2.97, 28.57], [3.66, 2.97, 26.48], [1.58, 2.97, 26.48], [1.6, 2.94, 24.34], [3.68, 2.96, 24.4], [3.71, 2.92, 22.16], [1.62, 2.93, 22.32], [1.71, 3.11, 19.61], [3.78, 2.99, 20.23], [1.62, 9.02, 30.66], [3.7, 9.01, 30.75], [3.71, 9.01, 28.57], [1.62, 9.01, 28.57], [1.62, 9.01, 26.48], [3.71, 9.01, 26.48], [3.69, 9.03, 24.34], [1.61, 9.03, 24.42], [1.56, 9.0, 22.09], [3.65, 9.02, 22.26], [3.55, 8.96, 19.88], [1.47, 8.94, 20.11], [3.69, 7.0, 30.66], [1.6, 7.0, 30.75], [1.61, 7.0, 28.57], [3.69, 7.0, 28.57], [3.69, 7.0, 26.48], [1.61, 7.0, 26.48], [1.6, 7.03, 24.35], [3.68, 7.01, 24.41], [3.67, 7.03, 22.2], [1.58, 7.03, 22.35], [1.56, 6.9, 19.72], [3.63, 6.97, 20.27], [3.72, 11.03, 30.66], [1.63, 11.03, 30.75], [1.64, 11.03, 28.57], [3.72, 11.03, 28.57], [3.72, 11.03, 26.48], [1.64, 11.03, 26.48], [1.62, 11.04, 24.31], [3.71, 11.04, 24.37], [3.68, 11.02, 22.11], [1.6, 11.02, 22.21], [1.5, 10.97, 19.79], [3.63, 10.99, 20.19]], "largest_force_eV_per_A": 0.075}, "run_times": ["structure search with the learned potential PET-MAD and D3 (180 atoms): 365 s on 16 vCPUs (AMD EPYC).", "r²SCAN+rVV10 relaxation of a slab in our DFT code, 6 runs (84 to 180 atoms): 90 to 3,834 s each on 16 vCPUs (AMD EPYC, Intel Xeon).", "r²SCAN+rVV10 single point of a slab in our DFT code, 2 runs (180 atoms): 397 to 448 s each on 60 vCPUs (Intel Xeon).", "r²SCAN+rVV10 single point of a slab in our DFT code, 3 runs (84 to 96 atoms): 47 to 162 s each on 16 vCPUs (AMD EPYC)."]}